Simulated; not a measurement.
{"formula": "SmCoO3", "space_group": "Pnma", "property": "relaxed structure and formation energy", "method": {"name": "r²SCAN+U (U = 2.3 eV on Co)", "program": "our DFT code", "known_error": "On oxides and halides with a U in our tests, it missed measured formation enthalpies by 0.03 eV per atom and volumes by 1% on average. Its competing phases and elements may have used any of our builds. Put on one zero, their energies agreed within 0.13 meV per atom in nine of ten, but about one magnetic run in fifty ended in another state."}, "notes": ["A learned potential took the relaxation's first steps, and DFT finished it. No distortion of lower symmetry was looked for, except any that an order of spins or orbitals brings, so the crystal may be unstable against one.", "The hull is built from a list of measured and predicted phases of these elements, in the same method. Most of those were relaxed by a learned potential and then loosely by DFT, which in a few left the potential's cell as it was.", "The energies of the metals with a U, and of O₂, F₂ and Cl₂, each have a shift that is fitted to measured formation enthalpies.", "A label such as O1 counts that element's sites, in the structure's order.", "The formation energy is relative to rhombohedral Sm, Co's fitted energy and O₂'s fitted energy.", "Sm is calculated as trivalent, with its 4f electrons held in the core, so their moment and levels are left out. Its PAW file is pslibrary's, regenerated with an added f projector that was set by agreement with VASP.", "Holding 4f in the core leaves false steps in formation energy from one lanthanide to the next. In our tests against measurement, and relative to La₂O₃, the sesquioxides in plain r²SCAN are bound too weakly by 0.4 eV for each Pr, 0.25 for Nd and 0.1 for Sm, and too strongly by up to 0.1 for Tb to Er and 0.2 for Tm. Gd's and Lu's, with 4f in the valence, are 0.15 and 0.2 too weak on that scale. The steps are smaller in alloys. The energy above the hull mostly cancels these steps. A frozen 4f shell overstates the lanthanides' contraction. In our r²SCAN tests against measured cells, insulators' volumes were typically 2% too large with Pr or Nd and 1 to 2% too small with Dy to Tm, against 0.5% too large with Y, La or Lu. Sm's empty 4f level may really lie below the conduction band, and narrow the gap.", "In a compound of low-spin Fe, Co or Ni without moments, the gap in r²SCAN+U can be too wide as well as too narrow."], "values": {"formation_energy_eV_per_atom": -2.547, "energy_above_hull_meV_per_atom": 0, "band_gap_eV": 1.79, "gap_is_direct": true, "least_direct_gap_eV": 1.79, "density_g_per_cm3": 8.08, "volume_Å3_per_atom": 10.58, "magnetic_order_without_4f_moments": "none", "dimensions_of_bonding": 3, "is_polar": false, "nearest_neighbours_Å": {"Co–O": 1.92, "Sm–O": 2.3}, "neighbours": {"Sm": "8 O at 2.30 to 2.62 Å [2 more O at 3.02 to 3.06 Å]", "Co": "6 O (2 at 1.92 and 4 at 1.93 Å) [CoO₆ octahedron]", "O1": "2 Co at 1.92 Å (154° apart) and 2 Sm at 2.30 and 2.38 Å", "O2": "2 Co at 1.93 Å (154° apart) and 3 Sm (1 at 2.33, 1 at 2.50 and 1 at 2.62 Å)"}, "shortest_distances_of_other_pairs_Å": {"Sm–Co": 3.05, "Sm–Sm": 3.68, "Co–Co": 3.74}, "lowest_mixture_of_other_formulas": [{"formula": "Co3O4", "space_group": "Fd-3m", "share_of_atoms": 0.467, "formation_energy_eV_per_atom": -1.309, "structure_is_from": "the Materials Project"}, {"formula": "Sm2O3", "space_group": "Ia-3", "share_of_atoms": 0.333, "formation_energy_eV_per_atom": -3.818, "structure_is_from": "the Materials Project"}, {"formula": "Sm2O2(O2)", "space_group": "C2/m", "share_of_atoms": 0.2, "formation_energy_eV_per_atom": -3.254, "structure_is_by_analogy": true}]}, "measured": ["Measured at an unlisted temperature: a = 5.350 Å, b = 7.496 Å and c = 5.283 Å (Pérez-Cacho et al., Journal of Solid State Chemistry 150, 145, 2000; COD 1521744). The relaxed volume is 0.1% smaller. In the measured cell, the relaxed fractional coordinates put every atom within 0.03 Å of its measured place.", "Measured: density 8.04 g/cm³ (perovskite, from unit-cell volume).", "Measured: volume 10.59 Å³/atom (diffraction)."], "structure": {"cell": {"a": 5.359, "b": 7.49, "c": 5.271}, "sites": [["Sm", "4c", 0.0505, 0.25, 0.4888], ["Co", "4a", 0, 0, 0], ["O", "4c", 0.4858, 0.25, 0.5797], ["O", "8d", 0.2094, 0.5421, 0.7082]], "relaxed_in": "r²SCAN+U (U = 2.3 eV on Co)", "before_relaxation": {"source": "a measured one from the Crystallography Open Database", "space_group": "Pnma", "cell": {"a": 5.35, "b": 7.496, "c": 5.283}, "sites": [["Sm", "4c", 0.0467, 0.25, 0.4908], ["Co", "4a", 0, 0, 0], ["O", "4c", 0.488, 0.25, 0.583], ["O", "8d", 0.211, 0.5392, 0.708]]}}, "notes_on_the_results": {"notes": ["Through its 8 O, Sm shares faces with 2 Co, edges with 4 Sm and 4 Co, and corners with 6 Sm and 2 Co. Through its 6 O, Co shares faces with 2 Sm, edges with 4 Sm, and corners with 2 Sm and 6 Co (Co–O–Co 154°).", "Another structure of this formula, one built by analogy with a form of LaCoO₃, in space group R-3c, lies 8 meV per atom above the crystal.", "The relaxed crystal is itself among the listed phases, one from the Materials Project, and the Materials Project or the COD lists a sample in its space group.", "This is the lowest state found from six collinear starts. With the two compared states relaxed and with the full k-points, this state lies 298 meV per Co below parallel spins. Of the final runs with clear moments, the lowest is antiferromagnetic, with moments of up to 2.9 μB, and lies 72 meV per Co above the ground state.", "Occupations of the d shells' natural orbitals, out of 1 for each spin, with U = 2.3 eV on Co: Co, 0.99 × 3, 0.33, 0.32 in both spins.", "A run that starts from free atoms' orbitals, with high parallel spins, ends instead in a metal with moments of 2.0 μB. That lies 43 meV per atom above the lowest state that a search of the orbitals finds, with both on a starting guess that a learned potential had relaxed and DFT hadn't.", "The band gap is direct, at a point near k = (0, 0.08, 0). Here k is in the reciprocal axes of the conventional cell."]}, "run_times": {"relaxation_and_ground_state": ["Our DFT code, r²SCAN+U single point, 16 runs (20 atoms): from 8 s (36 k-points, light settings) to 36 s (54 k-points, spin-polarised) on 4 vCPUs (AMD EPYC), summing to 6.8 min.", "Our DFT code, r²SCAN+U single point, 6 runs (spin-polarised): from 14 s (20 atoms, 90 k-points, light settings) to 41 s (40 atoms, 36 k-points, light settings) on 16 vCPUs (AMD EPYC), summing to 2.2 min.", "Our DFT code, r²SCAN+U search for the lowest filling of the orbitals, 2 runs (20 atoms, 18 k-points, spin-polarised, light settings): 2.7 to 10 min each on 4 vCPUs (AMD EPYC).", "Our DFT code, r²SCAN+U relaxation, 4 runs (20 atoms): from 20 s (200 k-points, 5 steps) to 67 s (90 k-points, spin-polarised, 16 steps) on 16 vCPUs (AMD EPYC), summing to 2.9 min.", "Our DFT code, r²SCAN+U single point with band energies, 2 runs (20 atoms, 200 k-points): 11 s (bands at 30 k-points) and 13 s (bands at 72 k-points) on 16 vCPUs (AMD EPYC).", "Together these used 2.8 vCPU-hours."]}}